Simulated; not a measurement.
{"formula": "Y5In2Bi", "space_group": "I4/mcm", "property": "magnetic moments under pressure", "method": {"name": "r²SCAN, from cells of slightly less and more volume with the shape and atoms relaxed, at 0 K", "program": "dft", "known_error": "In our tests of r²SCAN on three strongly magnetic metals, the net moment's fall with pressure was within 12% of the measured one in two of them, but three times too small in YFe₂, and in 29 crystals whose d ln m/d ln V was 1 or more, another meta-GGA found no magnetic order in half, and typically differed by a factor of two in the rest."}, "notes": ["The values leave out spin–orbit coupling."], "caution": "The crystal's structure or ground state is in some doubt; see the notes after the results.", "values": {"log_moment_slope_with_log_volume": 0.05, "hydrostatic_bulk_modulus_GPa": 57.0}, "structure": {"cell": {"a": 8.18, "c": 13.963}, "sites": [["Y", "4c", 0, 0, 0], ["Y", "16l", 0.1591, 0.6591, 0.149], ["In", "8h", 0.3651, 0.8651, 0], ["Bi", "4a", 0, 0, 0.25]], "relaxed_in": "r²SCAN", "starting_structure": "a calculated one from the Alexandria database"}, "ground_state": {"method": "r²SCAN", "program": "dft", "energy_above_hull_meV_per_atom": 38, "magnetic_order": "ferromagnetic"}, "notes_on_the_results": {"notes": ["With 2% less and more volume (steps of 0.02 in ln V), and the shape and atoms relaxed, in the same magnetic order, the pressure changes by +1.18 and −1.10 GPa, which is a bulk modulus of 57.0 GPa. Each 1% of volume changes a by 0.25% and c by 0.49%.", "The integral of the spin density's size, which is 0.32 μB per atom, changes by −0.13% when squeezed and by +0.06% when stretched, so d ln m/d ln V is 0.05. The net moment changes by +0.015 and −0.016 μB per formula unit.", "The remaining notes are on the crystal's structure and ground state.", "DFT often gives a metal weak moments that the real one lacks, so this one's may not be real."]}, "run_times": {"this_property": ["r²SCAN relaxation in a fixed cell, 7 runs (16 atoms, 200 k-points, spin-polarised): from 35 s (2 steps) to 1.9 min (3 steps) on 16 vCPUs (Intel Xeon), summing to 7.7 min."]}}